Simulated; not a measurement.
{"material": "amorphous Ta₉₂Zr₈ oxide", "family": "amorphous high-κ oxides", "design": {"base": "Ta", "second": "Zr", "second_percent": 8, "third": null, "third_percent": 0, "fourth": null, "fourth_percent": 0, "nitrogen": 0}, "nominal_atomic_percent": {"O": 71.1, "Ta": 26.59, "Zr": 2.31}, "method": "One cell of this glass, which learned potentials quenched from the melt and DFT then relaxed. One cell's values scatter about the glass's. Springs kept the hot anions from pairing. So fast a quench leaves more disorder than a real glass has, and the composition may really crystallise or unmix. VASP then calculated the cells in r²SCAN+rVV10 at one k-point, without spin. A cell counts as relaxed if no force is over 0.15 eV/Å. A learned potential proposes how the ions follow a strain or a field, and directions in which it slides are pinned. That can leave one cell's modulus a fifth too high. The moduli are Voigt's averages, an upper bound. Neighbours are counted within 1.32 times the cation's usual distance to its three nearest anions, and their means are over the cations. The mean bond length averages each kind of bond's median. The formation energy is from the elements' crystals and molecules, whose runs had their own cutoff and k-meshes, with no correction. The electrons' responses are plain r²SCAN's. The spectrum is of independent electrons on a finer mesh, with the empty bands raised by HSE06's shift. Tauc's line is fitted where α is 30,000 to 200,000 per cm, and no gap is given where it ends well below the cells' lowest transitions. The index is at 633 nm, from ε∞ in a finite field, with that spectrum's dispersion.", "check_against_measurements": {"summary": "Against measurements on dense films and bulk glasses of oxides and oxynitrides, this method's mean error, and its root-mean-square error in a change, were: density 1% low and 5% (45 cases); Young's modulus 18% low and 21% (29 cases); index 1% high and 3% (34 cases); dielectric constant κ 3% low and 37% (76 cases); Tauc gap 13% low and 23% (31 cases, and 1 with no value). Over amorphous materials of all sorts, they were 1% high and 2% for 50 bond lengths, and 1% high and 13% for 53 coordination numbers. No formation energy or thermal conductivity was compared.", "properties": {"density": {"bar": "met", "least_change_taken_as_resolved": "12%"}, "Young's modulus": {"bar": "missed, with an error in a change of 21% (23% among films), against a bar of 11% and 64% for predicting no change", "least_change_taken_as_resolved": "26%"}, "refractive index": {"bar": "missed, with an error in a change of 4.1% among films, against a bar of 3.5% and 19% for predicting no change", "least_change_taken_as_resolved": "7%"}, "dielectric constant κ": {"bar": "missed, with an error in a change of 37% (45% among films), against a bar of 15% and 90% for predicting no change", "least_change_taken_as_resolved": "57%"}, "Tauc gap": {"bar": "missed, with an error in a change of 23%, against a bar of 9% and 39% for predicting no change", "least_change_taken_as_resolved": "26%"}, "mean bond length": {"bar": "missed, with an error in a change of 2.7% among films, against a bar of 2% and 22% for predicting no change", "least_change_taken_as_resolved": "4%"}, "mean coordination number": {"bar": "missed, with an error in a change of 13% (15% among films), against a bar of 10% and 69% for predicting no change", "least_change_taken_as_resolved": "17%"}}}, "atoms_in_the_cell": {"O": 71, "Ta": 26, "Zr": 3}, "density_g_per_cm3": 7.788, "youngs_modulus_gpa": 110.199, "mean_coordination": 5.897, "mean_bond_length_angstrom": 1.993, "formation_energy_ev_per_atom": -3.082, "bulk_modulus_gpa": 88.594, "shear_modulus_gpa": 42.624, "failures": [], "structure_from_the_learned_potential": {"cubic_cell_side_angstrom": 11.055, "positions_angstrom": {"O": [[8.541, 5.782, 0.841], [10.755, 4.356, 10.309], [6.347, 7.149, 1.456], [2.531, 7.272, 4.17], [5.283, 10.757, 1.55], [6.869, 7.239, 10.03], [4.708, 9.264, 4.964], [6.655, 3.983, 1.372], [9.047, 5.911, 5.957], [2.749, 7.093, 10.508], [9.48, 3.329, 1.837], [4.841, 5.65, 0.224], [4.164, 6.073, 2.981], [2.219, 9.996, 3.864], [5.423, 3.956, 7.986], [3.543, 2.509, 6.045], [0.911, 1.965, 5.984], [2.363, 5.712, 1.424], [6.589, 6.227, 7.104], [1.184, 1.448, 3.487], [10.1, 0.713, 1.842], [4.112, 0.986, 3.93], [10.659, 9.199, 2.913], [10.68, 9.805, 10.721], [7.234, 4.471, 9.701], [8.453, 9.122, 1.276], [3.581, 2.235, 8.696], [6.457, 6.799, 4.539], [5.197, 4.558, 5.354], [8.276, 9.106, 7.772], [7.471, 1.317, 1.247], [0.614, 6.53, 8.919], [6.201, 1.537, 7.104], [11.038, 6.417, 0.739], [4.368, 6.519, 8.689], [10.634, 8.093, 6.775], [2.255, 8.352, 1.57], [6.471, 0.189, 4.774], [4.687, 10.984, 9.429], [4.709, 8.558, 11.054], [7.497, 3.475, 6.182], [8.65, 1.894, 3.985], [6.924, 9.507, 3.051], [2.867, 11.032, 6.487], [6.992, 10.267, 10.767], [3.242, 3.695, 3.281], [1.879, 0.503, 10.023], [8.127, 4.585, 3.654], [8.763, 9.3, 5.034], [8.786, 0.567, 6.474], [8.889, 6.632, 8.536], [6.657, 1.839, 9.731], [0.57, 4.162, 2.706], [0.117, 10.443, 5.46], [4.669, 8.564, 2.591], [2.371, 9.054, 8.818], [10.874, 10.608, 8.04], [1.679, 4.66, 5.131], [0.476, 6.58, 3.265], [9.794, 1.415, 10.217], [4.159, 1.913, 0.253], [6.234, 2.597, 3.812], [2.845, 4.663, 7.516], [1.188, 2.25, 0.676], [1.073, 2.573, 8.614], [8.933, 7.014, 3.247], [5.496, 8.739, 8.193], [2.364, 4.227, 10.354], [11.008, 4.535, 7.255], [4.095, 6.903, 6.061], [8.936, 3.075, 8.164]], "Ta": [[4.515, 5.392, 7.163], [7.682, 2.802, 2.41], [0.903, 10.155, 9.437], [7.136, 7.638, 8.26], [3.938, 6.953, 1.181], [0.158, 2.253, 2.18], [4.015, 8.246, 9.306], [6.42, 9.009, 1.195], [6.842, 5.536, 0.191], [7.472, 5.253, 5.258], [10.336, 6.399, 7.487], [4.693, 7.413, 4.359], [9.644, 9.861, 6.625], [1.487, 3.606, 6.668], [1.22, 5.81, 10.589], [4.427, 2.951, 4.44], [1.612, 0.35, 5.094], [5.623, 0.691, 10.845], [7.569, 1.561, 5.466], [5.146, 10.488, 3.614], [2.609, 2.384, 10.306], [7.026, 3.105, 8.373], [2.092, 5.395, 3.352], [10.418, 2.898, 9.281], [8.858, 8.792, 3.217], [1.381, 8.465, 3.126]], "Zr": [[4.3, 0.924, 7.514], [9.955, 5.496, 2.23], [9.083, 10.995, 0.373]]}}, "structure_relaxed_by_dft": {"cubic_cell_side_angstrom": 10.924, "positions_angstrom": {"O": [[8.446, 5.74, 0.753], [10.672, 4.269, 10.142], [6.198, 6.95, 1.516], [2.494, 7.174, 4.197], [5.147, 10.569, 1.649], [6.847, 7.363, 10.005], [4.867, 9.055, 5.037], [6.505, 4.018, 1.372], [9.022, 5.756, 5.877], [2.772, 7.056, 10.305], [9.316, 3.293, 1.679], [4.745, 5.541, 0.128], [4.075, 5.905, 2.983], [2.617, 9.906, 3.762], [5.261, 3.899, 7.84], [3.34, 2.783, 6.015], [0.91, 1.922, 5.883], [2.311, 5.589, 1.374], [6.579, 6.205, 6.977], [1.135, 1.311, 3.375], [9.868, 0.685, 1.71], [3.895, 1.051, 4.101], [10.63, 9.181, 2.819], [10.428, 9.554, 10.436], [7.066, 4.361, 9.545], [8.395, 8.914, 1.19], [3.705, 1.814, 8.625], [6.479, 6.746, 4.434], [5.058, 4.725, 5.294], [8.172, 9.054, 7.63], [7.161, 1.363, 1.159], [0.612, 6.509, 8.813], [6.091, 1.412, 6.947], [10.911, 6.347, 0.676], [4.737, 6.742, 8.631], [10.508, 8.007, 6.728], [2.234, 8.213, 1.565], [6.29, 0.217, 4.56], [4.45, 10.491, 9.709], [4.641, 8.427, 0.176], [7.298, 3.409, 6.067], [8.556, 1.869, 3.853], [6.86, 9.332, 3.012], [3.017, 0.007, 6.473], [6.89, 10.136, 10.682], [3.101, 3.618, 3.253], [1.788, 0.422, 10.023], [8.044, 4.531, 3.564], [8.733, 9.281, 4.915], [8.703, 0.58, 6.312], [8.717, 6.617, 8.415], [6.405, 1.638, 9.49], [0.485, 4.091, 2.723], [0.387, 10.167, 5.328], [4.573, 8.369, 2.69], [2.348, 8.976, 8.608], [10.797, 10.657, 7.846], [1.514, 4.711, 5.128], [0.478, 6.58, 3.171], [9.714, 1.378, 9.965], [4.105, 1.927, 0.36], [6.113, 2.638, 3.775], [2.737, 4.85, 7.545], [1.193, 2.26, 0.655], [1.195, 2.479, 8.468], [8.875, 6.952, 3.24], [5.412, 9.033, 7.985], [2.418, 4.138, 10.142], [10.845, 4.362, 7.35], [3.974, 6.982, 6.13], [8.734, 2.979, 8.033]], "Ta": [[4.452, 5.481, 7.192], [7.566, 2.824, 2.362], [0.85, 10.014, 9.254], [6.956, 7.662, 8.174], [3.905, 6.807, 1.194], [0.108, 2.193, 2.112], [4.004, 8.408, 9.309], [6.379, 8.816, 1.221], [6.738, 5.48, 0.127], [7.394, 5.208, 5.198], [10.194, 6.296, 7.433], [4.663, 7.217, 4.391], [9.616, 9.771, 6.496], [1.566, 3.559, 6.622], [1.26, 5.73, 10.438], [4.314, 3.0, 4.441], [1.782, 0.421, 5.043], [5.543, 0.72, 0.02], [7.417, 1.505, 5.308], [4.807, 10.281, 3.631], [2.611, 2.29, 10.107], [6.84, 2.986, 8.203], [2.012, 5.345, 3.339], [10.336, 2.891, 9.013], [8.811, 8.731, 3.115], [1.439, 8.442, 3.144]], "Zr": [[4.556, 0.303, 7.683], [9.815, 5.453, 2.167], [8.947, 10.809, 0.195]]}}, "run_times": ["melt and quench on the learned potential PET-MAD-S 1.6 (with VASP's single points, to correct its pressure), 6 runs (97 to 100 atoms): 4,914 to 7,905 s each on 4 vCPUs (AMD EPYC, Intel Xeon).", "r²SCAN+rVV10 relaxation in VASP, 6 runs (97 to 100 atoms): 550 to 2,264 s each on 16 vCPUs (AMD EPYC, Intel Xeon).", "r²SCAN response to a field in VASP, 4 runs (97 to 100 atoms): 1,869 to 3,613 s each on 16 vCPUs (AMD EPYC).", "r²SCAN+rVV10 force constants in VASP, 4 runs (97 to 100 atoms): 549 to 1,031 s each on 16 vCPUs (AMD EPYC).", "r²SCAN+rVV10 elastic constants in VASP, 5 runs (97 to 100 atoms): 1,117 to 1,429 s each on 16 vCPUs (AMD EPYC).", "HSE06 levels in VASP, 4 runs (97 to 100 atoms): 266 to 379 s each on 16 vCPUs (AMD EPYC, Intel Xeon).", "r²SCAN optical spectrum in VASP, 4 runs (97 to 100 atoms): 595 to 1,040 s each on 16 vCPUs (AMD EPYC, Intel Xeon).", "r²SCAN response to a field in VASP (again, by damped steps, as the Born charges had missed their sum rule) (97 atoms): 4,244 s on 16 vCPUs (AMD EPYC).", "r²SCAN+rVV10 elastic constants in VASP, with no result: 878 s on 16 vCPUs (AMD EPYC)."]}